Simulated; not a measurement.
{"formula": "Ba2AgAuSb2", "space_group": "P-6m2", "property": "optical response and colour of a metal", "method": {"name": "r²SCAN+rVV10", "program": "dft", "known_error": "In our tests on 21 metals, its reflectance near 633 nm missed the measured one by 4 percentage points in the median, but by 19 to 28 in copper, TiN and AuAl₂, and in an earlier test by 38 in VN."}, "notes": ["The spectrum is that of independent particles, without local fields or spin–orbit coupling. The free electrons' damping isn't calculated, but taken as 0.1 eV. The transitions between bands are smeared by 0.1 eV, and their lifetimes, which would smooth peaks and dips, are left out.", "A reflectance is a flat surface's at normal incidence, and the colour is that of its mirror reflection in daylight. They and ε are means over polarisations. The film is free-standing and has that mean ε, and the sunlight is AM1.5G. The sphere is far smaller than the wavelength, and a value for a range is a mean over photon energy."], "caution": "Some of these results are doubtful; see the notes after them.", "structure": {"cell": {"a": 4.806, "c": 9.262}, "sites": [["Ba", "2g", 0, 0, 0.2513], ["Ag", "1c", "1/3", "2/3", 0], ["Au", "1f", "2/3", "1/3", 0.5], ["Sb", "1d", "1/3", "2/3", 0.5], ["Sb", "1e", "2/3", "1/3", 0]], "relaxed_in": "r²SCAN+rVV10", "starting_structure": "a calculated one from the Open Quantum Materials Database"}, "values": {"unscreened_plasma_energy_of_free_electrons_eV": null, "polarisation_of_plasmon_and_onset": "none, as they are those of the mean ε", "lowest_plasmon_eV": null, "interband_onset_eV": null, "reflectance_percent": {"450 nm": 42, "550 nm": 52, "633 nm": 50, "650 nm": 49}, "permittivity_at_633_nm": {"ε1": 18, "ε2": 21}, "interband_ε2": {"0.5 eV": 8.9, "0.75 eV": 4.9, "1 eV": 4.5, "1.25 eV": 4.4, "1.5 eV": 5.4, "2 eV": 22, "3 eV": 8.1, "5 eV": 6.3}, "colour_CIELAB": {"L*": 77, "a*": -3, "b*": 10, "C*": 10}, "sunlight_absorbed_by_an_opaque_piece_percent": 58, "daylight_through_a_10_nm_film_percent": 22, "width_of_hyperbolic_range_eV": 0.0, "absorption_of_a_small_sphere_in_water_um2_per_um3": {"400 to 700 nm": 15, "700 to 1350 nm": 1.4}, "mean_interband_ε2_from_800_to_2500_nm": 5.1}, "ground_state": {"method": "r²SCAN+rVV10", "program": "dft", "energy_above_hull_meV_per_atom": 1, "magnetic_order": "none"}, "notes_on_the_results": {"notes": ["In this method it is a semimetal, whose few free carriers depend on how the Fermi level is smeared. Their plasma energy comes out about 0.7 eV (0.8 across c and 0.2 along c), which is too rough to count as a value, and the plasmon gets none either.", "Up to 8 eV, the mean ε₂ of the transitions between bands has a local peak of 24 at 2.1 eV. It is already over 1 at 0.3 eV, the lowest energy that is looked at, so no onset is given.", "At 633 nm, depending on the polarisation, it reflects 53% across c and 44% along c, a contrast of 9 points.", "The absorption of a small sphere of it in water has no strong, clear peak between 0.5 and 5 eV, but rises to 67 μm² per μm³ by 5 eV. The sphere's plasmon needs ε₁ near −3.5 and a small ε₂.", "From 4.12 eV to 6.58 eV, ε₁ is negative for one polarisation and positive for another, and that is the widest of several such stretches. But to count as hyperbolic it has to be larger in size than ε₂ in both, and no such range is 0.05 eV wide. Within that stretch it comes nearest at 6.36 eV, where ε is −1.3 + 4.2i across c and 1.4 + 5.0i along c."]}, "run_times": {"this_property": ["r²SCAN+rVV10 single point with independent-particle optics (6 atoms, 405 k-points, 106 bands, k·p interpolation between the k-points): 65 s on 4 vCPUs (AMD EPYC)."]}}